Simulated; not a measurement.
{"material": "amorphous SiO₂/largely crystalline HfO₂ with an oxide layer of 75% P and 25% In", "family": "dipole layers between amorphous silica and largely crystalline hafnia", "design": {"dopant": "P", "codopant": "In", "share": 25}, "added_cations_1e14_per_cm2": {"In": 1.81, "P": 5.44}, "method": "Learned potentials made this structure. NEP89 quenched the two films, and PET-MAD relaxed them, and then, with every mass set to 25 u, melted the middle of the stack at 5000 K, held it at 3200 K for 4.5 ps, cooled it to 1400 K in 9 ps and then to 100 K, and relaxed it. r²SCAN at 500 eV (PAW, Γ point, dipole correction) then relaxed it for up to 12 steps, towards 0.12 eV/Å. Atoms tagged 0 stayed where the potentials put them, and those tagged 2 moved as one body. The undoped stacks' and crystalline oxides' values were calculated beforehand in the DFT code, with the same PAW files. A threshold shift is the vacuum step of a blank, which is the same stack with a layer of HfO₂, less this stack's. In trials with P alone, no chain of bonds joined the silica to the hafnia in 3 of 16 cells. The shift of such a cell is that of two separate faces with the oxide between them, and not of a bonded gate stack.", "check_against_measurements": "This method missed its check: for six elements, differences between mean shifts were 0.32 V off, where 0.25 was allowed and predicting no change gives 0.44. That supports a large change's direction, and not its size. The other quantities are unchecked. No measured shift was compared for In. No measured shift was compared for P.", "limits": "There is no silicon channel, gate metal or fixed charge, and the layer was put at the interface by hand. The potentials have no explicit long-range electrostatics. PET-MAD's energies favour large dipoles more than r²SCAN's do, so it probably exaggerates differences between layers. The slab's free faces can set its gap. The melt's height is fixed by an assumed volume for each oxide, which the added thickness mostly repeats.", "note": "This is one small glass. Its step scatters from glass to glass by 0.6 to 1.2 V, depending on the layer, so only the mean of many is a prediction. A state's shares are as the DFT code divides it among the atoms, and another division would give other shares.", "zero_of_the_shifts": "The blank only adds HfO₂ to HfO₂, which should shift nothing, yet its vacuum step lies 0.26 ± 0.05 V from that of the stack with no layer, for an unknown cause. So the zero of these shifts is unsure by about that much, and those from the blank were mostly more negative than the measured ones.", "threshold_shift_of_all_cells_V": {"mean": -0.354, "standard_error": 0.098, "cells": 124, "mean_from_the_stack_with_no_layer": -0.081}, "r2SCAN": {"vacuum_step_hafnia_less_silica_eV": -1.559, "slab_gap_eV": 3.909, "highest_filled_state_shares": {"O": 0.94, "Si": 0.0, "Hf": 0.06, "P": 0.0, "In": 0.0}, "lowest_empty_state_shares": {"O": 0.51, "Si": 0.02, "Hf": 0.23, "P": 0.02, "In": 0.23}, "threshold_shift_V": 0.469, "largest_force_left_eV_per_angstrom": 0.096, "dopants": {"In": {"effective_coordination_number": 4.23, "oxygen_bond_angstrom": 2.081, "share_of_its_oxygens_on_Si": 0.22, "share_of_its_oxygens_on_Hf": 0.44}, "P": {"effective_coordination_number": 3.86, "oxygen_bond_angstrom": 1.538, "share_of_its_oxygens_on_Si": 0.09, "share_of_its_oxygens_on_Hf": 0.59}}, "Si_O_Si_bridges": 46, "oxygens_on_one_Si": 4, "O_O_bonds": 0}, "structure_from_the_learned_potentials": {"cell_angstrom": [10.5, 10.5, 30.0], "elements": "O O O Si O O Si Si O O O O O O Si O O Si Si O O O Si O O Si Si Si Si O O O Si Si O O O O O O O O O Si O Si O O O O O O Si Si Si O Si O Si O Si O O Si O Si Si O O O O O O O Hf Hf O O O Hf O O O Hf O Hf Hf O O O O Hf O Hf O O Hf O Hf O Hf O O Hf O Hf O O O O O O Hf O O O O Hf Hf Hf O O O O O Hf O Hf O O O Hf Hf Hf O O Hf O Hf O O O O O O O P O O O P O O P O O O P In O P O P O O In O O O O", "tags": "01010100010011000111100111110000001010000111001100110011100000001111001121211112211112222111111121111222212212222111221122211112121121122122112111111111111111111111111111", "positions_angstrom": [[1.491, 1.993, 8.708], [2.194, 3.99, 10.175], [9.067, 2.102, 5.202], [5.104, 8.222, 11.82], [9.126, 8.83, 7.36], [1.831, 6.058, 11.519], [10.117, 4.784, 8.084], [3.852, 3.66, 6.371], [1.049, 8.034, 7.426], [5.006, 8.277, 10.186], [8.272, 7.332, 5.359], [5.706, 0.946, 7.929], [7.34, 2.215, 9.533], [0.335, 10.132, 9.006], [5.2, 6.271, 6.986], [8.322, 10.027, 5.164], [3.523, 3.583, 7.931], [0.644, 1.034, 9.733], [1.015, 4.829, 10.855], [10.358, 4.909, 9.668], [8.651, 8.994, 11.658], [2.605, 4.09, 5.459], [10.39, 8.672, 8.362], [1.594, 0.917, 11.098], [9.225, 6.401, 11.657], [8.352, 2.243, 10.799], [7.436, 10.03, 11.342], [9.13, 4.855, 12.226], [1.323, 4.971, 5.833], [8.034, 4.657, 5.556], [4.728, 7.453, 5.98], [4.507, 6.543, 8.433], [7.152, 0.854, 8.68], [3.943, 8.838, 6.276], [2.471, 7.858, 9.86], [4.949, 4.838, 6.281], [8.409, 4.99, 13.637], [9.481, 3.463, 7.38], [6.614, 1.457, 5.483], [8.233, 0.871, 7.461], [0.058, 4.29, 5.094], [7.291, 10.108, 9.699], [0.157, 4.26, 12.113], [3.891, 7.895, 9.088], [1.112, 4.947, 7.461], [1.286, 8.006, 5.814], [9.826, 1.808, 10.247], [3.739, 1.979, 10.122], [4.82, 10.1, 5.849], [6.773, 6.34, 7.247], [8.266, 3.74, 11.378], [9.936, 7.789, 9.621], [9.26, 3.594, 5.763], [5.319, 1.043, 6.339], [2.765, 2.902, 9.148], [3.473, 8.162, 12.258], [3.007, 1.579, 11.507], [9.29, 6.03, 7.444], [9.034, 8.709, 5.735], [0.013, 8.662, 5.086], [8.076, 6.075, 6.363], [2.578, 8.879, 5.425], [1.52, 6.485, 5.336], [8.101, 0.973, 5.838], [5.873, 7.001, 12.481], [2.148, 7.641, 11.438], [9.737, 7.874, 11.228], [0.71, 8.313, 11.841], [3.565, 8.89, 7.855], [4.25, 2.17, 5.943], [2.957, 2.979, 12.419], [7.85, 1.048, 11.814], [6.829, 5.336, 24.208], [9.027, 3.575, 20.285], [4.117, 5.574, 24.308], [3.992, 10.125, 20.412], [4.3, 3.955, 18.876], [1.764, 0.874, 17.564], [0.442, 1.95, 19.374], [4.234, 1.671, 24.347], [8.141, 0.222, 24.35], [4.127, 4.754, 16.17], [5.918, 2.637, 17.49], [8.972, 8.113, 20.672], [4.808, 4.525, 13.339], [6.899, 7.264, 23.521], [1.335, 3.53, 22.739], [5.196, 7.286, 24.741], [10.415, 3.454, 24.327], [9.711, 9.979, 20.29], [5.68, 6.807, 17.854], [0.99, 1.473, 15.86], [1.487, 8.438, 18.667], [0.808, 10.217, 18.969], [8.143, 1.349, 22.02], [7.603, 4.902, 18.258], [9.492, 9.044, 24.143], [2.423, 6.246, 21.201], [3.965, 5.048, 20.617], [5.346, 6.654, 20.328], [9.183, 1.61, 20.344], [7.958, 8.022, 24.914], [8.244, 6.147, 22.377], [9.107, 5.073, 23.902], [5.624, 1.92, 22.914], [2.27, 2.742, 18.954], [2.648, 2.08, 23.266], [4.827, 5.361, 22.493], [1.964, 0.14, 20.622], [2.263, 4.986, 23.745], [2.912, 10.463, 24.507], [8.416, 8.977, 22.432], [6.319, 3.842, 22.76], [3.862, 1.357, 19.287], [3.334, 9.504, 22.211], [1.187, 4.562, 18.93], [10.19, 6.733, 24.387], [4.107, 8.9, 23.977], [8.084, 6.788, 17.523], [5.686, 2.215, 19.53], [4.564, 3.621, 24.822], [5.425, 10.481, 24.468], [7.952, 3.261, 23.806], [10.343, 10.331, 15.42], [0.23, 7.338, 20.979], [1.33, 6.626, 19.418], [5.907, 3.718, 20.823], [9.318, 1.766, 23.684], [9.811, 6.354, 18.667], [0.139, 0.316, 24.295], [7.81, 7.948, 19.092], [9.672, 4.314, 18.619], [6.761, 0.081, 22.842], [5.796, 4.667, 17.29], [4.546, 8.732, 19.078], [2.81, 7.314, 24.203], [1.621, 0.184, 22.774], [2.585, 3.477, 20.919], [1.227, 6.791, 22.996], [5.732, 8.735, 22.574], [0.217, 1.771, 22.141], [0.068, 5.064, 22.401], [0.769, 8.76, 23.11], [5.722, 0.486, 20.838], [1.775, 5.731, 16.352], [7.876, 10.348, 15.946], [3.728, 3.555, 13.625], [2.202, 3.216, 16.759], [9.062, 8.194, 16.284], [3.804, 0.611, 12.558], [3.837, 0.768, 14.136], [7.587, 1.463, 19.09], [4.387, 2.299, 14.339], [9.275, 3.561, 15.816], [6.061, 9.554, 12.058], [10.375, 2.983, 14.91], [6.767, 5.832, 15.915], [9.233, 9.712, 16.322], [6.533, 5.743, 13.885], [9.594, 2.662, 17.163], [4.787, 7.224, 19.029], [4.671, 10.328, 14.855], [2.613, 4.576, 16.056], [2.348, 0.939, 14.534], [9.609, 10.208, 17.73], [7.568, 1.556, 16.964], [9.471, 4.96, 16.38], [7.852, 3.104, 15.494], [2.536, 4.107, 14.478], [3.435, 6.455, 18.874]]}, "structure_after_r2SCAN": {"cell_angstrom": [10.5, 10.5, 30.0], "elements": "O O O Si O O Si Si O O O O O O Si O O Si Si O O O Si O O Si Si Si Si O O O Si Si O O O O O O O O O Si O Si O O O O O O Si Si Si O Si O Si O Si O O Si O Si Si O O O O O O O Hf Hf O O O Hf O O O Hf O Hf Hf O O O O Hf O Hf O O Hf O Hf O Hf O O Hf O Hf O O O O O O Hf O O O O Hf Hf Hf O O O O O Hf O Hf O O O Hf Hf Hf O O Hf O Hf O O O O O O O P O O O P O O P O O O P In O P O P O O In O O O O", "tags": "01010100010011000111100111110000001010000111001100110011100000001111001121211112211112222111111121111222212212222111221122211112121121122122112111111111111111111111111111", "positions_angstrom": [[1.491, 1.993, 8.708], [2.174, 3.986, 10.179], [9.067, 2.102, 5.202], [5.079, 8.2, 11.825], [9.126, 8.83, 7.36], [1.807, 6.04, 11.527], [10.117, 4.784, 8.084], [3.852, 3.66, 6.371], [1.049, 8.034, 7.426], [4.991, 8.264, 10.193], [8.272, 7.332, 5.359], [5.706, 0.946, 7.929], [7.319, 2.21, 9.538], [0.322, 10.135, 8.977], [5.2, 6.271, 6.986], [8.322, 10.027, 5.164], [3.523, 3.583, 7.931], [0.619, 1.033, 9.708], [0.985, 4.813, 10.867], [10.341, 4.899, 9.671], [8.639, 8.981, 11.644], [2.605, 4.09, 5.459], [10.39, 8.672, 8.362], [1.547, 0.862, 11.072], [9.212, 6.394, 11.687], [8.336, 2.228, 10.797], [7.424, 10.014, 11.339], [9.083, 4.847, 12.237], [1.323, 4.971, 5.833], [8.034, 4.657, 5.556], [4.728, 7.453, 5.98], [4.507, 6.543, 8.433], [7.152, 0.854, 8.68], [3.943, 8.838, 6.276], [2.462, 7.831, 9.858], [4.949, 4.838, 6.281], [8.288, 4.929, 13.622], [9.481, 3.463, 7.38], [6.614, 1.457, 5.483], [8.233, 0.871, 7.461], [0.058, 4.29, 5.094], [7.28, 10.105, 9.698], [0.118, 4.255, 12.13], [3.881, 7.888, 9.087], [1.112, 4.947, 7.461], [1.286, 8.006, 5.814], [9.803, 1.803, 10.221], [3.711, 1.954, 10.138], [4.82, 10.1, 5.849], [6.773, 6.34, 7.247], [8.254, 3.728, 11.361], [9.94, 7.784, 9.622], [9.26, 3.594, 5.763], [5.319, 1.043, 6.339], [2.761, 2.903, 9.154], [3.45, 8.15, 12.254], [2.95, 1.516, 11.498], [9.29, 6.03, 7.444], [9.034, 8.709, 5.735], [0.013, 8.662, 5.086], [8.076, 6.075, 6.363], [2.578, 8.879, 5.425], [1.52, 6.485, 5.336], [8.101, 0.973, 5.838], [5.808, 6.956, 12.501], [2.131, 7.621, 11.438], [9.728, 7.861, 11.231], [0.698, 8.3, 11.839], [3.565, 8.89, 7.855], [4.25, 2.17, 5.943], [2.844, 2.903, 12.408], [7.842, 1.031, 11.811], [6.293, 4.996, 24.213], [8.556, 3.26, 20.246], [3.581, 5.234, 24.313], [3.498, 9.784, 20.417], [3.828, 3.572, 18.893], [1.303, 0.58, 17.55], [-0.064, 1.659, 19.335], [3.698, 1.331, 24.352], [7.605, -0.118, 24.355], [3.711, 4.497, 16.258], [5.519, 2.369, 17.466], [8.494, 7.824, 20.682], [4.572, 4.454, 13.481], [6.363, 6.924, 23.526], [0.799, 3.19, 22.744], [4.66, 6.946, 24.746], [9.879, 3.114, 24.332], [9.268, 9.678, 20.313], [5.234, 6.458, 17.887], [0.666, 1.171, 15.796], [1.143, 8.17, 18.801], [0.355, 9.929, 18.98], [7.615, 1.015, 22.019], [7.247, 4.582, 18.212], [8.956, 8.704, 24.148], [1.911, 5.884, 21.208], [3.466, 4.686, 20.621], [4.91, 6.269, 20.355], [8.688, 1.3, 20.36], [7.422, 7.682, 24.919], [7.708, 5.807, 22.382], [8.571, 4.733, 23.907], [5.088, 1.58, 22.919], [1.828, 2.396, 18.962], [2.112, 1.74, 23.271], [4.292, 5.021, 22.498], [1.496, -0.073, 20.629], [1.727, 4.646, 23.75], [2.376, 10.123, 24.512], [7.88, 8.637, 22.438], [5.783, 3.502, 22.765], [3.414, 0.979, 19.228], [2.786, 9.154, 22.206], [0.79, 4.22, 18.936], [9.654, 6.393, 24.392], [3.571, 8.56, 23.982], [7.782, 6.461, 17.472], [5.207, 1.874, 19.489], [4.028, 3.281, 24.827], [4.889, 10.141, 24.473], [7.416, 2.921, 23.811], [9.992, 10.032, 15.426], [-0.296, 6.976, 20.963], [0.882, 6.308, 19.419], [5.41, 3.335, 20.832], [8.783, 1.426, 23.689], [9.467, 5.981, 18.56], [-0.396, -0.024, 24.3], [7.451, 7.61, 19.036], [9.285, 3.919, 18.572], [6.225, -0.259, 22.847], [5.429, 4.406, 17.272], [4.129, 8.368, 19.141], [2.274, 6.974, 24.208], [1.085, -0.156, 22.779], [2.108, 3.114, 20.935], [0.691, 6.451, 23.001], [5.196, 8.395, 22.579], [-0.322, 1.446, 22.143], [-0.468, 4.719, 22.404], [0.233, 8.42, 23.115], [5.212, 0.147, 20.847], [1.347, 5.447, 16.364], [7.522, 10.056, 15.916], [3.503, 3.451, 13.686], [1.788, 2.92, 16.709], [8.676, 7.874, 16.178], [3.695, 0.54, 12.581], [3.637, 0.649, 14.164], [7.124, 1.115, 19.061], [4.128, 2.192, 14.415], [8.918, 3.209, 15.744], [6.053, 9.523, 12.063], [10.027, 2.65, 14.836], [6.432, 5.561, 15.916], [8.861, 9.391, 16.287], [6.387, 5.617, 13.87], [9.198, 2.278, 17.076], [4.352, 6.86, 19.068], [4.499, 10.232, 14.882], [2.208, 4.311, 16.07], [2.131, 0.728, 14.522], [9.211, 9.773, 17.73], [7.142, 1.266, 16.909], [9.116, 4.588, 16.342], [7.496, 2.79, 15.378], [2.231, 3.925, 14.468], [2.993, 6.104, 18.91]]}, "run_times": ["melt and quench of 2 cells with the learned potential PET-MAD, 64 runs (170 atoms): 2,141 to 4,055 s each on 4 vCPUs (AMD EPYC, Intel Xeon).", "r²SCAN relaxation, 128 runs (170 atoms): 120 to 1,456 s each on 16 vCPUs (AMD EPYC, Intel Xeon).", "HSE06 single point, 4 runs (170 atoms): 403 to 1,291 s each on 16 vCPUs (AMD EPYC, Intel Xeon)."]}